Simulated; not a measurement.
{"formula": "HgPu2Br6", "space_group": "C2/m", "property": "magnetic ground state among collinear orders", "method": {"name": "r²SCAN+rVV10", "program": "dft", "known_error": "On compounds of Ce, Yb and the actinides in our tests, it told rightly whether a magnet has a net moment or is an antiferromagnet in 29 of 41, and gave moments to 30 of 43 that have no magnetic order."}, "notes": ["The moments are spins alone, and a site's is that within a sphere whose radius is about 0.4 of its atom's shortest bond.", "A label such as Br1 counts that element's sites, in the structure's order.", "The values with spin–orbit coupling rest on a further run, with no atom moved and the spins started along c. All the others leave it out. A small change in an actinide's spin doesn't show that the coupling matters little.", "A partly filled 5f shell has several states in r²SCAN, and a calculation can end in one that is up to 0.1 eV per atom above the lowest, with another gap and another ranking of the magnetic orders. An order of the 5f electrons can distort a crystal far more here than it really does: in our tests it strained a cubic one by 3.5%.", "The moments on plutonium are the spins alone, without the orbital moment, which opposes the spin and is usually as large or larger. The real moments on plutonium, and their order, may be quite different, or they may vanish. With five 5f electrons plutonium's real moment is about 1 μB at most, and with six it is zero, so a larger spin here doesn't mean a larger real moment.", "r²SCAN puts the filled 5f levels of plutonium too high and the empty ones too low, so the real gap may be much wider than r²SCAN's, as it was by 1.5 to 2 eV in our tests of three dioxides."], "caution": "Some of these results are doubtful; see the notes after them.", "values": {"magnetic_order": "antiferromagnetic", "kind_of_order_is_decided_in_this_method": true, "net_moment_μB_per_formula_unit": 0.0, "site_moments_μB": {"Pu": [4.81, -4.81], "Br1": [0.04, -0.04]}, "with_spin_orbit": {"sizes_of_spin_moments_μB": {"Pu": 4.64}}, "without_it_on_the_same_k_points": {"sizes_of_spin_moments_μB": {"Pu": 4.81}}, "list_of_orders_from_another_structure_or_filling": [{"order": "spins opposed in 2/3 of the Pu–Pu pairs at 4.41 Å and none at 6.96 Å", "energy_meV_per_magnetic_atom": -211}, {"order": "the ground state's order (spins opposed in 2/3 of the Pu–Pu pairs at 4.41 Å and all at 6.96 Å)", "energy_meV_per_magnetic_atom": -211}, {"order": "spins opposed in 1/3 of the Pu–Pu pairs at 4.41 Å and none at 6.96 Å", "energy_meV_per_magnetic_atom": -203}, {"order": "spins opposed in 1/3 of the Pu–Pu pairs at 4.41 Å and all at 6.96 Å", "energy_meV_per_magnetic_atom": -203}, {"order": "parallel spins", "energy_meV_per_magnetic_atom": 0}, {"order": "spins opposed in all of the Pu–Pu pairs at 4.41 Å and all at 6.96 Å", "energy_meV_per_magnetic_atom": 53}]}, "structure": {"cell": {"a": 7.301, "b": 13.647, "c": 7.06, "beta": 96.31}, "sites": [["Hg", "2a", 0, 0, 0], ["Pu", "4h", 0, 0.3394, 0.5], ["Br", "4i", 0.3816, 0, 0.7225], ["Br", "8j", 0.1668, 0.2047, 0.2566]], "relaxed_in": "r²SCAN+rVV10", "starting_structure": "a calculated one from the Alexandria database"}, "ground_state": {"method": "r²SCAN+rVV10", "program": "dft", "energy_above_hull_meV_per_atom": 123}, "notes_on_the_results": {"notes": ["By their coarse meshes of k-points, the list's energies can be several meV off.", "The crystal's relaxation began in space group P-31m with 9 atoms in the primitive cell, and didn't keep that symmetry.", "Spins are opposed in 2/3 of the Pu–Pu pairs at 4.39 Å.", "This is the lowest state found from 12 collinear starts. The list's distances and energies, per Pu, are from rougher runs with fewer k-points, on the structure to which parallel spins first relaxed. With the two compared states relaxed and with the full k-points, this state lies 1.1 meV per Pu below parallel spins. The list leaves out further states, from +0.2 up. In the list, the states at 0 and +53 are metals.", "The starting structure's symmetry leaves electrons in a partly filled degenerate level, which this order's lower symmetry splits. Parallel spins weren't found with the same distortion, so the small difference between the two may hold more than a coupling of the spins.", "Spin–orbit coupling, which the search of orders leaves out, splits an f shell's levels by itself, so the real crystal may gain nothing by distorting.", "The list is from before parallel spins gained 227 meV per Pu, so its differences hold much of that gain, and aren't couplings of the spins."]}}